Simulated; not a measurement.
{"subject": "A step of wet etching: the B–O bond of B(OH)F–OSi(OH)₃, attacked in water by H₂PO₄⁻, with 3 further water molecules", "context": "The cluster is a free molecule that stands for one site of borosilicate glass, with no lattice to hold it. The etchant is met in hot phosphoric acid. Clusters and etchants are crossed systematically, so this needn't be a workable etch, and one step's rate isn't a film's etch rate.", "cluster_smiles": "O[Si](O)(O)[O:2][B:1](O)F", "etchant_smiles": "[O-:3]P(O)(O)=O", "numbered_atoms": "1 is the centre, 2 leaves it, and 3 or an atom like it attacks. Protons on N, O, S and halogens are free to move, so the names are of the starting forms.", "total_charge": -1, "method": {"search": "A learned potential (OrbMol-v2), with a correction for the solvent that we fitted to DFT, searched at random for the complexes, intermediates and saddles, with protons passing directly or by way of the other molecules. It kept only paths on which the named etchant breaks the named bond, though a water may bind the centre too, and which leave the cluster's other bonds whole. So an attack by another of the molecules, on another bond or on a capping group may be faster. Most of that search ran on a quicker network that we taught to copy the potential, which then refined the lowest. All structures are closed shells, so no path by way of radicals, or of the solid's own electrons and holes, was searched.", "structures_and_vibrations": "B3LYP-D4 in PySCF, in a C-PCM continuum of water with SMD's radii (but at least 2 Å for metals), then converged the lowest candidates, followed each saddle downhill to both its ends by relaxations in short steps, and gave the vibrations, by differences of its forces. Its basis is def2-SVP on H to F, and def2-TZVP on heavier atoms without the main groups' f functions, with diffuse functions on N, chalcogens and halogens. Every structure, vibration and energy here is from DFT or beyond. ", "energies": "Final energies are single points by PySCF, in the def2-TZVPD basis with density fitting, in SMD's continuum of water at 25 °C, with SMD18's radii for Br and I and at least 2 Å for each metal. Elements past Kr have def2's scalar-relativistic core potentials, and there is no other relativity, no spin–orbit coupling and no counterpoise correction. The second continuum is C-PCM, with 1.2 times the van der Waals radii (1.32 Å for H, and at least 2.4 Å for metals) and no surface tensions. The values in a vacuum are on the same structures. There most ions with two or more negative charges don't bind their last electrons, which only the basis holds in. CCSD(T) is a composite estimate of its basis limit in a vacuum, with ωB97M-V's solvation energy added: Hartree–Fock in quadruple zeta, MP2's correlation extrapolated from triple and quadruple zeta (both by PySCF), and Psi4's DLPNO-CCSD(T) less its local MP2 in triple zeta, with its normal cut-offs, but for a tight one on pairs and looser ones on triples. The bases are jun-cc-pV(n+d)Z for H, B to F and Al to Cl, cc-pwCVnZ for the d block, and aug-cc-pwCVnZ less its highest diffuse shell for the heavier p block, with core potentials from Cu on. The d block's outer cores and the heavier p block's d shells are correlated, and other cores are frozen. On 14 small reactions of ours, the local approximation was 0.014 eV (0.6% of their mean size) from canonical CCSD(T) on average, and at most 0.04 eV (3%), and bound every complex a little too weakly.", "charges_and_bond_orders": "Charges, Wiberg's bond orders (both in intrinsic atomic orbitals) and frontier levels are ωB97M-V's in SMD. Atoms are numbered by their lines in that point's own structure, and angles are in degrees.", "free_energies": "A free energy adds to each method's energy the zero-point and thermal terms of a rigid rotor and harmonic oscillator, with Grimme's free-rotor entropy for soft modes, at 1 mol/L. Each state is the lowest arrangement that was found for it, with no symmetry number or entropy of conformers, so values are for one bond. Changes of conformer and of hydrogen bonds, the moves of protons away from an intermediate's centre or within the reactants' and products' complexes, and a metal's uptake of water are all taken to be fast.", "barriers_and_rates": "The barrier is the largest rise in free energy along the path, from the separate reactants, their complex, or any intermediate that is reached before that rise's top. B3LYP-D4, with estimated thermal terms, judges which minima off the path are so reached. But where such a minimum seemed deep enough to raise the barrier, and its way in lay within about 30 kJ/mol of that top, ωB97M-V at 25 °C settles it for all methods. Every method's barrier is along the path that is lowest by ωB97M-V, which needn't be its own lowest. Rates are Eyring's, with no tunnelling or recrossing. The continuum is that of pure water at 25 °C at every temperature, which is a rough stand-in for a hot or concentrated bath, and its own entropy is counted in the energy. Bringing molecules together costs a gas's entropy here, so a barrier from the separate reactants probably grows too fast with temperature, by roughly 15 kJ/mol in 100 K, and these rates give no reliable activation energy."}, "known_errors": "These calculations missed their check against measurements, in every method. On 31 measured rates of molecules in water, ωB97M-V's barriers are 13 kJ/mol (17%) off on average, which is over a hundredfold in rate. It orders 49 of 53 clearly different pairs of molecules' rates rightly, but its differences are about as far off as the measured ones are large. Against 19 etch rates of Si, Ge and their compounds, each taken as one site's barrier, it's 27 kJ/mol (30%) off, and orders only 16 of 21 clear pairs rightly, so it doesn't predict selectivities. Its 22 activation energies are 30 kJ/mol (51%) too low on average. No molecule tested an oxidation, fluoride's attack on Si, or any bond of Si or Ge but Si–O, and nothing tested HfO₂, ZrO₂, a low-k film or any III–V compound but AlN. For four reactions of fluoroborates, ωB97M-V's barriers are 16 kJ/mol (17%) off on average. In our own tests, three new searches in place of the one, with an earlier and less thorough way of following them up, moved 102 barriers by 4 kJ/mol (6%) on average, 13 of them by over 10, and by at most 26. Converging and vibrating the structures again in a triple-zeta basis on every atom moved 21 smaller cases' barriers by 1.2 kJ/mol (1.4%) on average, and by at most 4. The forces leave out the grid's response. Adding it, on a finer grid, moved 34 structures' free energies by 0.3 kJ/mol on average (0.4% of a typical barrier), and by at most 3.", "separate_reactants": {"about": "The zero of every level is the cluster alone at 1 mol/L, and the etchant together with its waters at 1 mol/L, each in the continuum.", "cluster": {"centre": "B2", "centre's_charge": 1.08, "centre's_neighbours": [{"atoms": "B2–O4", "group": "O(Si), which leaves", "length_ang": 1.362, "bond_order": 0.97, "charge": -0.88, "hydrogen_bonds_accepted": 0}, {"atoms": "B2–O1", "group": "OH", "length_ang": 1.352, "bond_order": 1.04, "charge": -0.75, "hydrogen_bonds_accepted": 0, "angle_from_the_leaving_atom": 126}, {"atoms": "B2–F3", "group": "F", "length_ang": 1.349, "bond_order": 0.84, "charge": -0.45, "hydrogen_bonds_accepted": 0, "angle_from_the_leaving_atom": 117}], "highest_filled_eV": -11.726, "lowest_empty_eV": 0.464}, "etchant_with_its_waters": {"molecules": "H₂PO₄⁻ + 3 H₂O", "highest_filled_eV": -10.132}}, "mechanism": "associative: the centre takes a new group, and the bond breaks afterwards", "lowest_path_found": [{"point": "the reactants' complex", "molecules": "BSiH₄O₅F + H₂PO₄⁻ + 3 H₂O", "free_energy_at_25_C_kJ_per_mol": {"ωB97M-V": 2.0, "PBE0-D3(BJ)": -4.1, "r²SCAN-D4": -6.4, "LC-ωPBE-D3(BJ)": 2.9, "ωB97M-V in C-PCM": -2.8}, "energy_without_thermal_terms_by_ωB97M-V_kJ_per_mol": -62.8, "centre": "B6", "centre's_charge": 1.04, "centre's_neighbours": [{"atoms": "B6–O5", "group": "O(Si), which leaves", "length_ang": 1.361, "bond_order": 0.97, "charge": -0.88, "hydrogen_bonds_accepted": 0}, {"atoms": "B6–O7", "group": "OH", "length_ang": 1.343, "bond_order": 1.08, "charge": -0.77, "hydrogen_bonds_accepted": 0, "angle_from_the_leaving_atom": 128}, {"atoms": "B6–F8", "group": "F", "length_ang": 1.361, "bond_order": 0.82, "charge": -0.46, "hydrogen_bonds_accepted": 0, "angle_from_the_leaving_atom": 116}]}, {"point": "held point 1", "what": "No lower saddle was found for this part, in which B6–O12 forms. In its place this is the structure relaxed with B6–O12 held apart, from which DFT falls to the bonded side when it's let go.", "force_left_on_that_bond_eV_per_ang": 0.07, "free_energy_at_25_C_kJ_per_mol": {"ωB97M-V": 12.2, "PBE0-D3(BJ)": 7.5, "r²SCAN-D4": 4.1, "LC-ωPBE-D3(BJ)": 12.4, "ωB97M-V in C-PCM": 5.5}, "energy_without_thermal_terms_by_ωB97M-V_kJ_per_mol": -48.5, "centre": "B6", "centre's_charge": 1.05, "centre's_neighbours": [{"atoms": "B6–O5", "group": "O(Si), which leaves", "length_ang": 1.352, "bond_order": 0.99, "charge": -0.88, "hydrogen_bonds_accepted": 0}, {"atoms": "B6–O7", "group": "OH", "length_ang": 1.356, "bond_order": 1.03, "charge": -0.74, "hydrogen_bonds_accepted": 0, "angle_from_the_leaving_atom": 124}, {"atoms": "B6–F8", "group": "F", "length_ang": 1.353, "bond_order": 0.83, "charge": -0.45, "hydrogen_bonds_accepted": 0, "angle_from_the_leaving_atom": 120}, {"atoms": "B6–O12", "group": "O(P)", "length_ang": 3.098, "bond_order": 0.04, "charge": -1.06, "hydrogen_bonds_accepted": 1, "angle_from_the_leaving_atom": 91}]}, {"point": "intermediate 1", "what": "an adduct", "molecules": "BSiH₆PO₉F⁻ + 3 H₂O", "free_energy_at_25_C_kJ_per_mol": {"ωB97M-V": -23.8, "PBE0-D3(BJ)": -25.2, "r²SCAN-D4": -27.6, "LC-ωPBE-D3(BJ)": -26.8, "ωB97M-V in C-PCM": -36.6}, "energy_without_thermal_terms_by_ωB97M-V_kJ_per_mol": -92.1, "centre": "B6", "centre's_charge": 0.94, "centre's_neighbours": [{"atoms": "B6–O5", "group": "O(Si), which leaves", "length_ang": 1.442, "bond_order": 0.81, "charge": -0.92, "hydrogen_bonds_accepted": 0}, {"atoms": "B6–O7", "group": "OH", "length_ang": 1.453, "bond_order": 0.81, "charge": -0.78, "hydrogen_bonds_accepted": 1, "angle_from_the_leaving_atom": 112}, {"atoms": "B6–F8", "group": "F", "length_ang": 1.423, "bond_order": 0.71, "charge": -0.52, "hydrogen_bonds_accepted": 0, "angle_from_the_leaving_atom": 111}, {"atoms": "B6–O12", "group": "O(P)", "length_ang": 1.535, "bond_order": 0.64, "charge": -0.87, "hydrogen_bonds_accepted": 1, "angle_from_the_leaving_atom": 110}]}, {"point": "saddle 1", "what": "Between the two ends of its descents, B6–O5 breaks and H24 moves from O14 to O5.", "unstable_mode_per_cm": "132i", "that_mode_mostly_changes": ["O5–B6"], "free_energy_at_25_C_kJ_per_mol": {"ωB97M-V": 16.8, "PBE0-D3(BJ)": 17.0, "r²SCAN-D4": 11.0, "LC-ωPBE-D3(BJ)": 19.9, "ωB97M-V in C-PCM": 8.3}, "energy_without_thermal_terms_by_ωB97M-V_kJ_per_mol": -49.4, "centre": "B6", "centre's_charge": 1.0, "centre's_neighbours": [{"atoms": "B6–O5", "group": "OH(Si), which leaves", "length_ang": 2.11, "bond_order": 0.22, "charge": -0.86, "hydrogen_bonds_accepted": 0}, {"atoms": "B6–O7", "group": "OH", "length_ang": 1.366, "bond_order": 1.0, "charge": -0.76, "hydrogen_bonds_accepted": 0, "angle_from_the_leaving_atom": 98}, {"atoms": "B6–F8", "group": "F", "length_ang": 1.358, "bond_order": 0.81, "charge": -0.46, "hydrogen_bonds_accepted": 0, "angle_from_the_leaving_atom": 96}, {"atoms": "B6–O13", "group": "O(P)", "length_ang": 1.396, "bond_order": 0.88, "charge": -0.85, "hydrogen_bonds_accepted": 0, "angle_from_the_leaving_atom": 98}]}, {"point": "the products' complex", "molecules": "BH₄PO₆F⁻ + SiH₄O₄ + 2 H₂O", "free_energy_at_25_C_kJ_per_mol": {"ωB97M-V": -9.0, "PBE0-D3(BJ)": -13.4, "r²SCAN-D4": -17.1, "LC-ωPBE-D3(BJ)": -14.5, "ωB97M-V in C-PCM": -12.0}, "energy_without_thermal_terms_by_ωB97M-V_kJ_per_mol": -76.5, "centre": "B6", "centre's_charge": 0.97, "centre's_neighbours": [{"atoms": "B6–O5", "group": "OH(Si), which leaves", "length_ang": 6.93, "bond_order": 0, "charge": -0.92, "hydrogen_bonds_accepted": 0}, {"atoms": "B6–O7", "group": "OH", "length_ang": 1.421, "bond_order": 0.88, "charge": -0.82, "hydrogen_bonds_accepted": 0}, {"atoms": "B6–F8", "group": "F", "length_ang": 1.409, "bond_order": 0.72, "charge": -0.52, "hydrogen_bonds_accepted": 0}, {"atoms": "B6–O11", "group": "O(P)", "length_ang": 1.476, "bond_order": 0.74, "charge": -0.88, "hydrogen_bonds_accepted": 0}, {"atoms": "B6–O15", "group": "OH₂", "length_ang": 1.548, "bond_order": 0.6, "charge": -0.64, "hydrogen_bonds_accepted": 0}]}], "barrier": {"at_25_C_kJ_per_mol": {"ωB97M-V": 40.6, "PBE0-D3(BJ)": 42.1, "r²SCAN-D4": 38.6, "LC-ωPBE-D3(BJ)": 46.7, "ωB97M-V in C-PCM": 44.9}, "range_over_the_methods_kJ_per_mol": 8.1, "that_range_as_percent_of_ωB97M-V's_barrier": 20, "by_ωB97M-V_it_runs": "from intermediate 1 to saddle 1", "its_parts_by_ωB97M-V_kJ_per_mol": {"energy_in_a_vacuum": 45.5, "the_continuum": -2.8, "zero_point_energy": -1.5, "thermal_enthalpy": -0.1, "minus_T_times_entropy": -0.5}, "the_same_rise_by_the_structures'_B3LYP-D4_kJ_per_mol": 43.0}, "rates": [{"celsius": 25, "barrier_by_ωB97M-V_kJ_per_mol": 40.6, "log10_of_the_rate_per_second_with_1_mol_per_L_of_etchant": {"ωB97M-V": 5.7, "PBE0-D3(BJ)": 5.4, "r²SCAN-D4": 6.0, "LC-ωPBE-D3(BJ)": 4.6, "ωB97M-V in C-PCM": 4.9}, "log10_of_the_dilute_rate_constant_from_the_separate_reactants_by_ωB97M-V_L_per_mol_s": 9.9}, {"celsius": 80, "barrier_by_ωB97M-V_kJ_per_mol": 40.6, "log10_of_the_rate_per_second_with_1_mol_per_L_of_etchant": {"ωB97M-V": 6.9, "PBE0-D3(BJ)": 6.6, "r²SCAN-D4": 7.2, "LC-ωPBE-D3(BJ)": 6.0, "ωB97M-V in C-PCM": 6.2}}, {"celsius": 160, "barrier_by_ωB97M-V_kJ_per_mol": 44.7, "log10_of_the_rate_per_second_with_1_mol_per_L_of_etchant": {"ωB97M-V": 7.6, "PBE0-D3(BJ)": 7.5, "r²SCAN-D4": 8.3, "LC-ωPBE-D3(BJ)": 7.2, "ωB97M-V in C-PCM": 7.5}}], "another_path": {"mechanism": "associative: the centre takes a new group, and the bond breaks afterwards", "points": ["the reactants' complex", "held point 1", "intermediate 1", {"point": "saddle 2", "what": "Between the two ends of its descents, H27 moves from O12 to O16 and H28 moves from O16 to O5.", "unstable_mode_per_cm": "565i", "that_mode_mostly_changes": ["O16–H28", "O5–H28"], "free_energy_at_25_C_kJ_per_mol": {"ωB97M-V": 4.1, "PBE0-D3(BJ)": -0.7, "r²SCAN-D4": -8.3, "LC-ωPBE-D3(BJ)": -2.6, "ωB97M-V in C-PCM": 2.4}, "energy_without_thermal_terms_by_ωB97M-V_kJ_per_mol": -61.7, "note": "By ωB97M-V, with the thermal terms, it lies under a neighbouring minimum, and so is no barrier from that side.", "centre": "B6", "centre's_charge": 0.95, "centre's_neighbours": [{"atoms": "B6–O5", "group": "OH(Si), which leaves", "length_ang": 1.54, "bond_order": 0.62, "charge": -0.82, "hydrogen_bonds_accepted": 0}, {"atoms": "B6–O7", "group": "OH", "length_ang": 1.434, "bond_order": 0.84, "charge": -0.76, "hydrogen_bonds_accepted": 1, "angle_from_the_leaving_atom": 111}, {"atoms": "B6–F8", "group": "F", "length_ang": 1.408, "bond_order": 0.73, "charge": -0.51, "hydrogen_bonds_accepted": 0, "angle_from_the_leaving_atom": 106}, {"atoms": "B6–O9", "group": "O(P)", "length_ang": 1.47, "bond_order": 0.76, "charge": -0.87, "hydrogen_bonds_accepted": 0, "angle_from_the_leaving_atom": 108}], "other_changing_bonds": [{"atoms": "O5–H28", "length_ang": 1.175, "bond_order": 0.43}, {"atoms": "O12–H27", "length_ang": 1.631, "bond_order": 0.14}, {"atoms": "O16–H28", "length_ang": 1.248, "bond_order": 0.38}]}, {"point": "intermediate 2", "what": "an adduct", "molecules": "BSiH₆PO₉F⁻ + 3 H₂O", "free_energy_at_25_C_kJ_per_mol": {"ωB97M-V": 6.3, "PBE0-D3(BJ)": 3.6, "r²SCAN-D4": -2.8, "LC-ωPBE-D3(BJ)": 1.5, "ωB97M-V in C-PCM": 2.1}, "energy_without_thermal_terms_by_ωB97M-V_kJ_per_mol": -64.6, "centre": "B6", "centre's_charge": 0.95, "centre's_neighbours": [{"atoms": "B6–O5", "group": "OH(Si), which leaves", "length_ang": 1.571, "bond_order": 0.57, "charge": -0.78, "hydrogen_bonds_accepted": 0}, {"atoms": "B6–O7", "group": "OH", "length_ang": 1.427, "bond_order": 0.85, "charge": -0.75, "hydrogen_bonds_accepted": 1, "angle_from_the_leaving_atom": 110}, {"atoms": "B6–F8", "group": "F", "length_ang": 1.402, "bond_order": 0.74, "charge": -0.5, "hydrogen_bonds_accepted": 0, "angle_from_the_leaving_atom": 105}, {"atoms": "B6–O9", "group": "O(P)", "length_ang": 1.458, "bond_order": 0.78, "charge": -0.87, "hydrogen_bonds_accepted": 0, "angle_from_the_leaving_atom": 108}]}, {"point": "saddle 3", "what": "Between the two ends of its descents, B6–O5 breaks.", "unstable_mode_per_cm": "197i", "that_mode_mostly_changes": ["O5–B6"], "free_energy_at_25_C_kJ_per_mol": {"ωB97M-V": 20.4, "PBE0-D3(BJ)": 18.3, "r²SCAN-D4": 12.8, "LC-ωPBE-D3(BJ)": 21.7, "ωB97M-V in C-PCM": 13.0}, "energy_without_thermal_terms_by_ωB97M-V_kJ_per_mol": -48.2, "centre": "B6", "centre's_charge": 0.99, "centre's_neighbours": [{"atoms": "B6–O5", "group": "OH(Si), which leaves", "length_ang": 2.028, "bond_order": 0.26, "charge": -0.85, "hydrogen_bonds_accepted": 0}, {"atoms": "B6–O7", "group": "OH", "length_ang": 1.373, "bond_order": 0.98, "charge": -0.76, "hydrogen_bonds_accepted": 1, "angle_from_the_leaving_atom": 101}, {"atoms": "B6–F8", "group": "F", "length_ang": 1.369, "bond_order": 0.8, "charge": -0.47, "hydrogen_bonds_accepted": 0, "angle_from_the_leaving_atom": 95}, {"atoms": "B6–O9", "group": "O(P)", "length_ang": 1.396, "bond_order": 0.89, "charge": -0.85, "hydrogen_bonds_accepted": 0, "angle_from_the_leaving_atom": 100}]}, "the products' complex"], "barrier_at_25_C_kJ_per_mol": {"ωB97M-V": 44.1, "PBE0-D3(BJ)": 43.4, "r²SCAN-D4": 40.5, "LC-ωPBE-D3(BJ)": 48.4, "ωB97M-V in C-PCM": 49.5}}, "net_reaction": {"about": "That bond's reaction with the neutral reagent, between separate molecules in the continuum with no explicit water, each at 1 mol/L but for water, which is pure. Against eight measured equilibria, ωB97M-V's net reactions are 28 kJ/mol (109%) too favourable for the four in which HF replaces a borate's OH, and 6 (47%) off on average for the rest.", "smiles": "O=P(O)(O)O + OB(F)O[Si](O)(O)O >> O=P(O)(O)OB(O)F + O[Si](O)(O)O", "free_energy_at_25_C_kJ_per_mol": {"ωB97M-V": 7.8, "PBE0-D3(BJ)": 7.7, "r²SCAN-D4": 7.3, "LC-ωPBE-D3(BJ)": 8.1, "CCSD(T)": 7.9, "ωB97M-V in C-PCM": 10.1}, "energy_without_thermal_terms_by_ωB97M-V_kJ_per_mol": 10.2}, "starts_in_the_search": 10052, "series": ["B–OSi(OH)₃, with OH or F on the centre, in which what changes is the number of F groups on the centre", "B(OH)F–OSi(OH)₃ with each etchant"], "structures_ang": {"the separate cluster": ["O 2.214 0.221 0.915", "B 1.408 1.236 0.529", "F 1.891 2.487 0.670", "O 0.155 1.106 0.010", "Si -0.837 -0.156 -0.343", "O -2.262 -0.012 0.423", "O 0.053 -1.451 0.114", "O -1.266 -0.151 -1.909", "H 1.799 -0.653 0.785", "H -2.289 -0.008 1.391", "H -0.277 -2.356 0.008", "H -0.589 -0.264 -2.593"], "the reactants' complex": ["O -2.428 0.070 -0.812", "Si -1.391 0.971 -1.672", "O -0.028 0.173 -2.082", "O -2.082 1.449 -3.071", "O -0.941 2.319 -0.847", "B -0.334 2.755 0.290", "O -0.206 2.102 1.457", "F 0.177 4.015 0.240", "O -1.068 -2.677 1.250", "P -1.021 -1.466 2.297", "O 0.511 -1.326 2.737", "O -1.431 -0.193 1.573", "O -1.810 -1.863 3.497", "O 0.504 -2.142 -0.867", "O 2.257 -0.876 0.755", "O 2.172 1.334 -0.791", "H -2.133 -0.122 0.130", "H 0.124 -0.739 -1.709", "H -2.850 2.040 -3.034", "H -0.642 1.199 1.515", "H 1.148 -1.091 2.005", "H 2.947 1.489 -1.352", "H -0.545 -2.516 0.417", "H 0.829 -2.892 -1.389", "H 3.164 -1.162 0.936", "H 1.273 -1.817 -0.331", "H 1.478 0.986 -1.394", "H 2.325 -0.020 0.252"], "held point 1": ["O -1.634 1.025 -1.525", "Si -0.055 1.074 -1.873", "O 0.719 -0.336 -1.610", "O 0.142 1.478 -3.443", "O 0.766 2.154 -0.946", "B 0.648 2.957 0.136", "O 1.705 3.443 0.831", "F -0.572 3.364 0.554", "O 2.109 -0.507 0.668", "P 1.172 -0.618 1.963", "O 2.263 -0.459 3.137", "O 0.191 0.521 1.994", "O 0.621 -2.010 2.104", "O -0.559 -2.606 -1.849", "O -1.543 -2.638 0.674", "O -2.215 0.077 0.857", "H -1.908 0.671 -0.621", "H 0.225 -1.205 -1.753", "H -0.317 2.258 -3.790", "H 2.560 3.120 0.507", "H 2.637 0.436 3.205", "H -1.365 0.280 1.329", "H 1.603 -0.455 -0.190", "H -1.298 -2.549 -2.474", "H -0.741 -2.468 1.245", "H -0.979 -2.693 -0.953", "H -2.189 -0.901 0.774", "H -1.987 -3.413 1.048"], "intermediate 1": ["O -1.553 0.956 -1.812", "Si 0.070 1.067 -1.852", "O 0.759 -0.421 -1.649", "O 0.378 1.664 -3.347", "O 0.725 2.042 -0.739", "B 0.594 2.149 0.693", "O 1.828 2.573 1.331", "F -0.472 3.025 1.039", "O 2.020 -0.754 0.575", "P 1.123 -0.318 1.795", "O 2.134 0.365 2.804", "O 0.164 0.803 1.293", "O 0.406 -1.445 2.441", "O -0.705 -2.598 -1.746", "O -1.541 -2.548 0.856", "O -2.476 0.067 0.560", "H -1.966 0.600 -0.979", "H 0.186 -1.240 -1.766", "H 1.298 1.837 -3.594", "H 2.518 2.750 0.676", "H 2.316 1.286 2.467", "H -1.692 0.415 1.030", "H 1.564 -0.669 -0.330", "H -1.496 -2.497 -2.298", "H -0.830 -2.249 1.475", "H -1.042 -2.644 -0.816", "H -2.343 -0.905 0.618", "H -1.968 -3.310 1.277"], "saddle 1": ["O 1.371 2.583 0.356", "Si 0.255 2.072 -0.715", "O -1.244 1.930 -0.088", "O 0.233 3.240 -1.860", "O 0.721 0.631 -1.371", "B -0.427 -0.720 -2.514", "O 0.527 -1.680 -2.702", "F -0.662 0.131 -3.546", "O -1.787 -0.533 0.830", "P -1.514 -1.596 -0.195", "O -2.839 -2.491 -0.257", "O -0.287 -2.447 -0.056", "O -1.498 -0.878 -1.633", "O 2.078 -1.019 0.153", "O -0.483 -0.143 3.163", "O 1.883 0.754 2.277", "H 1.596 1.978 1.110", "H -1.500 1.041 0.276", "H -0.482 3.229 -2.513", "H 0.550 -2.291 -1.941", "H 1.292 -1.610 0.224", "H -0.974 -0.315 2.319", "H 2.106 -0.508 0.993", "H 1.328 0.040 -0.824", "H -1.016 0.516 3.634", "H 2.508 0.903 3.002", "H -2.758 -3.282 -0.818", "H 1.025 0.466 2.695"], "the products' complex": ["O 0.240 2.344 -1.726", "Si 0.809 2.608 -0.228", "O 2.365 2.126 0.004", "O -0.024 1.773 0.902", "O 0.687 4.234 -0.043", "B -0.811 -2.490 0.712", "O -1.525 -1.964 1.823", "F -0.807 -3.899 0.738", "O -0.623 -0.130 -2.068", "P -1.680 -0.623 -1.109", "O -1.319 -2.073 -0.610", "O -2.991 -0.837 -2.008", "O -1.985 0.267 0.072", "O 1.736 -1.283 -1.429", "O 0.675 -2.068 0.804", "O 1.205 -0.120 2.408", "H -0.088 1.421 -1.924", "H 3.059 2.572 -0.504", "H -0.816 1.226 0.602", "H 0.778 0.640 1.937", "H 1.128 -1.828 -0.075", "H -3.777 -1.112 -1.505", "H 0.919 -0.852 -1.793", "H 1.952 -1.996 -2.049", "H -1.812 -1.055 1.623", "H 0.867 -1.317 1.469", "H 1.109 4.641 0.728", "H 0.727 -0.205 3.247"], "saddle 2": ["O -2.690 -0.505 0.088", "Si -1.597 0.684 0.262", "O -0.915 0.744 1.737", "O -2.357 2.069 -0.095", "O -0.371 0.356 -0.845", "B 1.084 0.861 -0.876", "O 1.239 2.041 -0.076", "F 1.355 1.175 -2.221", "O 1.961 -0.249 -0.477", "P 1.733 -1.392 0.590", "O 3.207 -1.994 0.792", "O 0.929 -2.521 -0.020", "O 1.211 -0.819 1.879", "O -1.636 -2.842 0.894", "O -0.579 4.052 -0.431", "O -0.465 -1.722 -2.067", "H -2.385 -1.404 0.394", "H -0.119 0.153 1.877", "H -1.791 2.882 -0.199", "H 1.348 1.845 0.865", "H 3.822 -1.390 1.241", "H 0.033 -1.667 -2.899", "H -1.630 -2.907 1.861", "H -0.683 -2.766 0.635", "H -0.525 4.689 0.297", "H 0.179 3.431 -0.292", "H 0.124 -2.200 -1.401", "H -0.480 -0.604 -1.513"], "intermediate 2": ["O -2.689 -0.510 0.088", "Si -1.614 0.687 0.273", "O -0.911 0.750 1.732", "O -2.361 2.069 -0.100", "O -0.374 0.361 -0.848", "B 1.116 0.859 -0.878", "O 1.246 2.029 -0.072", "F 1.367 1.173 -2.221", "O 1.962 -0.262 -0.486", "P 1.736 -1.388 0.605", "O 3.215 -1.976 0.816", "O 0.935 -2.526 0.020", "O 1.218 -0.783 1.882", "O -1.635 -2.834 0.881", "O -0.584 4.044 -0.416", "O -0.494 -1.779 -2.117", "H -2.378 -1.411 0.393", "H -0.110 0.162 1.872", "H -1.792 2.884 -0.196", "H 1.376 1.830 0.867", "H 3.829 -1.358 1.248", "H 0.014 -1.746 -2.943", "H -1.638 -2.911 1.847", "H -0.678 -2.756 0.631", "H -0.536 4.680 0.315", "H 0.180 3.431 -0.280", "H 0.094 -2.227 -1.449", "H -0.494 -0.493 -1.465"], "saddle 3": ["O -2.209 2.250 0.252", "Si -2.492 0.651 0.044", "O -4.082 0.432 -0.259", "O -2.195 -0.271 1.349", "O -1.514 0.196 -1.206", "B 0.434 0.748 -1.335", "O 0.459 1.852 -0.519", "F 0.403 1.014 -2.678", "O 1.055 -0.462 -1.023", "P 1.005 -1.581 0.124", "O 2.539 -1.873 0.394", "O 0.394 -2.825 -0.445", "O 0.349 -1.002 1.359", "O 3.829 0.198 1.401", "O 1.411 1.349 1.961", "O -1.667 -2.264 -2.061", "H -1.290 2.500 0.025", "H -4.511 1.009 -0.909", "H -1.252 -0.595 1.419", "H 0.818 1.706 0.393", "H 3.058 -1.094 0.771", "H -0.892 -2.577 -1.519", "H 3.060 0.755 1.671", "H 4.279 0.703 0.706", "H 0.960 0.462 1.928", "H 1.067 1.816 2.738", "H -1.396 -2.362 -2.986", "H -1.619 -0.734 -1.592"]}, "run_times": ["search by a learned potential (OrbMol-v2) plus a model of solvation (28 atoms): 790 s on 32 vCPUs (Intel Xeon).", "convergence of saddles, with the descents to their ends, by B3LYP-D4 in C-PCM water, in PySCF, 4 runs (28 atoms): 790 to 1,274 s each on 16 vCPUs (AMD EPYC).", "relaxation of the lowest candidates by B3LYP-D4 in C-PCM water, in PySCF, 4 runs (28 atoms): 351 to 792 s each on 16 vCPUs (AMD EPYC, Intel Xeon).", "vibrations by B3LYP-D4 in C-PCM water, in PySCF, 8 runs (28 atoms): 745 to 1,693 s each on 32 vCPUs (AMD EPYC, Intel Xeon).", "search by a learned potential (OrbMol-v2) plus a model of solvation, 3 runs (11 to 16 atoms): 67 to 438 s each on 16 vCPUs (AMD EPYC, Intel Xeon).", "relaxation of the lowest candidates by B3LYP-D4 in C-PCM water, in PySCF, 5 runs (8 to 16 atoms): 57 to 199 s each on 4 vCPUs (AMD EPYC).", "vibrations by B3LYP-D4 in C-PCM water, in PySCF, 4 runs (8 to 12 atoms): 62 to 260 s each on 4 vCPUs (AMD EPYC).", "vibrations by B3LYP-D4 in C-PCM water, in PySCF (16 atoms): 207 s on 16 vCPUs (AMD EPYC).", "search by a learned potential (OrbMol-v2) plus a model of solvation, 2 runs (8 to 9 atoms): 161 to 208 s each on 4 vCPUs (AMD EPYC).", "def2-TZVPD single points in PySCF, in four functionals in SMD water, and in ωB97M-V also in C-PCM and a vacuum, 8 runs (28 atoms): 785 to 1,166 s each on 8 vCPUs (AMD EPYC, Intel Xeon).", "def2-TZVPD single points in PySCF, in four functionals in SMD water, and in ωB97M-V also in C-PCM and a vacuum, 5 runs (8 to 16 atoms): 118 to 262 s each on 4 vCPUs (AMD EPYC, Intel Xeon)."]}